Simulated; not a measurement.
{"formula": "LiCa2NS", "space_group": "P4/mmm", "property": "refractive index and optical absorption", "method": {"name": "r²SCAN by independent particles, moved to HSE06's gap, without excitons, local fields, phonons or spin–orbit coupling", "program": "dft", "known_error": "In our tests on 54 crystals with direct gaps over 1.2 eV, it missed the refractive index measured below the gap by 3% on average, while Abbe numbers were about a quarter too high, and absorption near the edge was often only half the measured."}, "notes": ["The onsets share the error of HSE06's gap. In our tests on 150 semiconductors to which it gave 1 to 4 eV, HSE06 missed the measured gap by 0.3 eV on average, and was up to about 1 eV too narrow in ionic ones.", "The remaining notes are on the crystal's structure and ground state.", "The gap in r²SCAN is typically 20 to 30% too narrow, by our tests."], "caution": "Some of these results are doubtful; see the notes after them.", "structure": {"cell": {"a": 4.745, "c": 3.895}, "sites": [["Li", "1a", 0, 0, 0], ["Ca", "2e", 0, 0.5, 0.5], ["N", "1b", 0, 0, 0.5], ["S", "1c", 0.5, 0.5, 0]], "relaxed_in": "r²SCAN", "starting_structure": "a calculated one from the Alexandria database"}, "values": {"refractive_index_at_long_wavelengths": 2.23, "electronic_permittivity": 4.96, "refractive_index_at_589_nm": 2.42, "refractive_index_at_589_nm_by_polarisation": {"across c": 2.51, "along c": 2.21}, "birefringence_at_long_wavelengths": 0.173, "birefringence_at_589_nm": 0.299, "abbe_number": null, "onset_of_direct_absorption_at_1_per_μm_eV": 2.16, "onset_above_band_gap_eV": 0.07, "onset_of_direct_absorption_at_10_per_μm_eV": 3.68, "direct_absorption_at_589_nm_per_μm": 0.47, "efficiency_of_an_ideal_solar_cell_0.5_μm_thick_by_direct_absorption_percent": 16.8}, "ground_state": {"method": "r²SCAN", "program": "dft", "energy_above_hull_meV_per_atom": 35, "magnetic_order": "none"}, "notes_on_the_results": {"notes": ["Every transition is moved up by 0.70 eV, which makes the least direct gap 2.09 eV, as in HSE06. That is also its band gap.", "The transition across r²SCAN's least direct gap, at Γ, is weak: its Kane energy 2|p|²/m is 1.00 eV, as a mean over polarisations (1.5 across c and 0.00 along c). That is summed over the 2 transitions within about 0.03 eV of the lowest. The first transition at that point whose mean Kane energy is 1 eV or more lies 1.30 eV higher.", "Some polarisation reaches 1 per μm at 2.12 eV, and at 3.10 eV all of them do, a spread of 0.98 eV. By axis, it is first reached at 2.12 eV across c and 3.10 eV along c.", "Up to 9 eV, the mean ε₂, smoothed by 0.1 eV, has peaks of 6.3 at 4.8 eV, 6.2 at 6.0 eV, 6.2 at 7.6 eV and 6.7 at 8.8 eV.", "Light of 589 nm lies above the direct gap, so the index there is the real part of a complex one, which we haven't tested and which can change fast with the wavelength. The mean index rises by 0.0802 from 656 to 486 nm, for an Abbe number of 17.7, which doesn't count, since the crystal absorbs at or near those wavelengths.", "Sunlight (AM1.5G) offers 12.7 mA/cm² above the band gap of 2.09 eV, of which a film 500 nm thick on a mirror, with no reflection at its front, absorbs 10.3. With only the radiative loss of a perfect absorber with that gap, a film's efficiency would be 16.8%."]}, "run_times": {"this_property": ["HSE06 single point with band energies (5 atoms, 224 k-points, bands at 4 k-points): 10 s on 16 vCPUs (Intel Xeon).", "r²SCAN single point with independent-particle optics (5 atoms, 180 k-points, 45-point k-mesh for the optics, 46 bands, k·p interpolation between the k-points): 23 s on 4 vCPUs (Intel Xeon).", "r²SCAN single point with independent-particle optics (5 atoms, 180 k-points, 1 k-point for the optics, 18 empty bands): 3 s on 4 vCPUs (AMD EPYC).", "Together these used 4.4 vCPU-minutes."]}}